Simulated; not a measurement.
{"formula": "CeAg2Ge2", "space_group": "I4/mmm", "property": "orbital make-up of the electronic states", "method": {"name": "r²SCAN, with Löwdin's projections of the states", "program": "our DFT code", "known_error": "In our tests on 61 crystals, our DFT code and VASP agreed within 0.05 eV on a centre and 1 point on a share nine times in ten, but another choice of orbitals often changes a share by 10 to 60% of itself, and typically moves a centre by 0.1 eV, or by 0.3 for an early metal's d and 0.7 for a metal's p."}, "notes": ["Our DFT code projects the states on free atoms' orbitals, made orthogonal by Löwdin's method, and our own script averages over energy, so counts and shares are approximate.", "A shell's centre is the mean energy of the middle 80% of its filled states, over all its element's atoms, and its marks are the means around their 10% and 90% points. Its count includes its share of the bonds, so a formally empty shell has one too.", "Energies are from the Fermi level, and states are counted down to −12 eV, or −17 for Ce 5d, Ge 4s and Ge 4p. A shell may have gaps between its marks, so its centre is a mean and needn't be a level. Weight in a distant band can pull a mark far out, and the centre too.", "Densities of states are of both spins, and are converged to about 5%, except beside narrow peaks and in dips. Those at the Fermi level are averaged over about 0.1 eV, so beside a steep edge they take in its tail.", "The rest of the states lies in shells that aren't named, such as most elements' outer s, or in no orbital, as between the atoms. Most metals' empty p shells aren't projected on, so their neighbours' counts and shares take in part of that weight.", "The d shell of Ce is wide enough to take in part of the neighbours' states, so its weight in the filled states and at the Fermi level can be too high.", "These states are calculated without spin–orbit coupling, which would split Ce 4f.", "The remaining notes are on the crystal's structure and ground state.", "r²SCAN leaves the 4f electron of trivalent Ce at the Fermi level, which can make an insulator a metal. A partly filled 4f shell has several states in r²SCAN, and a calculation can end in one that is up to 0.1 eV per atom above the lowest.", "r²SCAN can give a metal moments that are too large, or that the real one lacks, and can choose the wrong order."], "caution": "The crystal's structure or ground state is in some doubt; see the notes after the results.", "values": {"filled_shells": {"Ce 5d": {"electrons_per_atom": 2.1, "centre_eV": -2.62, "lower_mark_eV": -8.0, "upper_mark_eV": -0.5}, "Ce 4f": {"electrons_per_atom": 1.2, "centre_eV": -0.68, "lower_mark_eV": -1.6, "upper_mark_eV": -0.3}, "Ag 4d": {"electrons_per_atom": 9.8, "centre_eV": -5.4, "lower_mark_eV": -6.3, "upper_mark_eV": -4.1}, "Ge 4s": {"electrons_per_atom": 1.4, "centre_eV": -9.08, "lower_mark_eV": -10.7, "upper_mark_eV": -3.3}, "Ge 4p": {"electrons_per_atom": 3.1, "centre_eV": -3.16, "lower_mark_eV": -6.7, "upper_mark_eV": -1.0}}, "states_at_the_fermi_level_per_eV_per_atom": 0.28, "mean_states_per_eV_per_atom_in_ranges_from_the_fermi_level": {"−1.5 to 0 eV": 0.48, "−0.3 to 0 eV": 0.29, "0 to 0.3 eV": 0.52, "0 to 1.5 eV": 1.81}, "shares_at_the_fermi_level_percent": {"Ge 4p": 30, "Ce 5d": 29, "Ce 4f": 27, "Ag 4d": 6, "Ge 4s": 3, "the rest": 6}, "states_at_the_fermi_level_per_eV_per_atom_of_its_element": {"Ce 5d": 0.4, "Ce 4f": 0.37, "Ag 4d": 0.042, "Ge 4s": 0.018, "Ge 4p": 0.21}}, "structure": {"cell": {"a": 4.308, "c": 11.046}, "sites": [["Ce", "2a", 0, 0, 0], ["Ag", "4d", 0, 0.5, 0.25], ["Ge", "4e", 0, 0, 0.3897]], "relaxed_in": "r²SCAN", "starting_structure": "a measured one from the Crystallography Open Database"}, "ground_state": {"method": "r²SCAN", "program": "our DFT code", "energy_above_hull_meV_per_atom": 0, "magnetic_order": "ferromagnetic", "kind_of_order_is_decided_in_this_method": false}, "notes_on_the_results": {"notes": ["Within 1.5 eV of the Fermi level the density of states, per eV and atom and averaged over about 0.1 eV, is highest (4.78) at +1.25 eV. It stays above half of that from +1.02 to +1.43 eV. Within 1.5 eV of the Fermi level it is lowest (0.28) at the Fermi level.", "The remaining notes are on the crystal's structure and ground state.", "The magnetic order is undecided, since the lowest states are too close to rank with confidence.", "The magnetic order is in doubt, since the runs that ranked the orders may have filled the orbitals differently.", "An earlier run with moments ended about 35 meV per atom below the ground state that is given, in a state of the electrons that the final runs didn't find again. So the crystal's energy is probably too high by about that, and the differences between its magnetic orders are in doubt."]}, "run_times": {"this_property": ["Our DFT code, r²SCAN single point with density of states (5 atoms, 9×9×9 k-mesh, 16×16×16 k-mesh for the density of states, spin-polarised): 23 s on 16 vCPUs (AMD EPYC)."]}}